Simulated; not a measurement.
{"formula": "Al2Sn(BO3)2F2", "space_group": "I4_1/amd", "property": "point defect", "of": {"defect": "interstitial H"}, "method": {"name": "r²SCAN supercell at one k-point, searched from several starting structures in PBEsol, relaxed in VASP, given its energies by single points in our DFT code, corrected for its size, and set against HSE06's band edges", "program": "VASP 6.6.1 for the supercells' structures, with our DFT code for their energies, our DFT code for the band edges and the permittivity, and pydefect 0.10.1 for the correction", "known_error": "Hydrogen's levels were 0.07 eV from measured ones on average in eight semiconductors, though in wide gaps it came out deep where a shallow state is also seen; formation energies were 0.5 eV off for Schottky and Frenkel pairs, nearly all in halides, and a like calculation of neutral oxygen vacancies was 0.8 eV off. All those tests but the oxygen vacancies' had VASP's energies for the supercells, and not our DFT code's. The cells weren't relaxed again in our DFT code, which would usually change the energies only slightly. A capture's relaxation and emission peak are more sensitive to that."}, "notes": ["Charges from +1 to −1 were calculated, in a supercell of 52 atoms whose images lie 9.8 Å apart. There, at one mean-value k-point, away from Γ, VASP relaxed twelve defect structures with PBEsol, and then, with r²SCAN, the best at each charge that the defect held. A relaxation stops, often at its first step in the second functional, once it is predicted to gain under 4 meV more in the first or 8 meV in the second, and that gain is counted. One that runs out of steps may have up to 50 meV left. The size correction (after Kumagai and Oba) uses a static permittivity of 4.4 to 6.1 by axis.", "Only its likeliest places were calculated, so a lower one may have been missed. Only the nearest neighbours are listed, so longer bonds may be left out. HSE06 often makes so wide a gap too narrow, by a few tenths of an eV or, in the widest, by over 2 eV, so levels may lie further from one edge or both than is given, and one just inside the true gap may be missed. The edges' error also passes into the formation energies of charged states, and of those with a shallow or localised carrier.", "The remaining notes are on the crystal's structure and ground state.", "The gap in r²SCAN is typically 20 to 30% too narrow, by our tests."], "structure": {"origin_choice": 2, "cell": {"a": 11.868, "c": 10.301}, "sites": [["Al", "16f", 0.1229, 0, 0], ["Sn", "8e", 0, 0.25, 0.1565], ["B", "16h", 0, 0.0851, 0.7761], ["O", "16h", 0, 0.0138, 0.8801], ["O", "32i", 0.0957, 0.1276, 0.72], ["F", "16g", 0.2294, 0.4794, 0.875]], "relaxed_in": "r²SCAN", "starting_structure": "a measured one from the Crystallography Open Database"}, "values": {"host_band_gap_eV": 5.33, "stable_charges": [1, -1], "transition_levels": [{"charges": "+1/-1", "above_valence_band_eV": 3.0, "below_conduction_band_eV": 2.33}], "formation_energy_with_fermi_level_at_valence_band_top_eV": {"+1": -0.73, "0": 2.48, "-1": 5.27}, "formation_energy_with_fermi_level_in_mid_gap_eV": 1.93, "growth_for_these_energies": {"favours_the_defect": "most", "chemical_potentials_from_elements_at_0_K_eV": {"H": -0.71}, "in_equilibrium_with": ["H₂ gas at 1000 K and 1 bar"]}, "capture_of_a_carrier": {"charge_before": -1, "captures": "hole", "zero_phonon_line_eV": 2.8, "relaxation_energy_eV": null, "mean_phonon_energy_meV": null, "huang_rhys_factor": null, "classical_barrier_to_nonradiative_capture_eV": null, "emission_peak_if_radiative_eV": null, "emission_width_at_300_K_eV": null}}, "ground_state": {"method": "r²SCAN", "program": "our DFT code", "energy_above_hull_meV_per_atom": 0, "magnetic_order": "none"}, "notes_on_the_results": {"notes": ["Aligned by the mean electrostatic potential, HSE06's valence-band top lies 0.44 eV below r²SCAN's, and its conduction-band bottom 0.20 eV above r²SCAN's, whose gap is 4.68 eV with the supercell's settings. These values leave out spin–orbit coupling, which narrows the ground state's gap by 0.02 eV. Unless it is said below, a deep level stays put while those edges move, so its depth changes by that edge's shift.", "The formation energies and levels are from single points in our DFT code with r²SCAN, at the same k-point, on the structures that VASP relaxed: the perfect cell's and the defect's at charges of +1, 0 and −1. The elements' energies are our DFT code's too, as the chemical potentials are. The structures, the spins, the orbitals that decide which states count and the relaxation that follows a capture are VASP's. So are r²SCAN's own gap and band edges above, and the energy by which the perfect crystal traps a carrier, which therefore compares only roughly with the energies here.", "The level (+1/−1) takes more than one electron at once (negative U), and there the charge 0 lies 0.21 eV higher.", "At a charge of +1, it has 1 O at 0.97 Å. At a charge of −1, it has 1 B at 1.25 Å.", "At a charge of −1 the defect can capture a hole from the valence-band top, which frees 2.80 eV. The energy that the atoms then give to phonons is uncertain, since before they move the captured carrier may lie partly in a band, so it isn't given, and nor is what follows from it. Any error in HSE06's gap passes into these energies. This capture is at the level (0/−1), 2.80 eV above the valence-band top and 2.53 eV below the conduction-band bottom. That isn't among the levels above, since the state at a charge of 0 misses being stable by 0.21 eV where it comes nearest. In that state, with one unpaired electron and 76% of the atoms' spin on one Sn, it has 1 O at 1.00 Å, and one Sn atom has moved 1.1 Å away from it. The hole is taken from its band's edge, though by this method it first traps itself in this crystal, by 0.97 eV, which would lower the zero-phonon line by as much.", "H₂ is taken as no richer than at 1000 K and 1 bar, and all else is at 0 K. Steam and hydrogen's other gaseous compounds are counted only as solids at 0 K, so in a crystal that hydrogen reduces easily the true formation energy is higher. With the Fermi level less than 0.73 eV above the valence-band top, or less than 0.06 eV below the conduction-band bottom, its energy is below zero, so it would form until it had pushed the Fermi level back."]}, "run_times": {"this_property": ["Our DFT code, r²SCAN single point (52 atoms, 3×3×3 k-mesh): 24 s on 4 vCPUs (AMD EPYC).", "Our DFT code, HSE06 single point (52 atoms, 2×2×2 k-mesh): 1.7 min on 16 vCPUs (AMD EPYC).", "Our DFT code, r²SCAN single point with band energies (52 atoms, 3×3×3 k-mesh, bands at 4 k-points): 11 s on 16 vCPUs (AMD EPYC).", "Our DFT code, r²SCAN DFPT Γ-point phonons, permittivity and Born charges with their ground state (52 atoms, 3×3×3 k-mesh, further k-points of its own for the field's response): 2.6 min on 16 vCPUs (AMD EPYC).", "pydefect, finite-size charge corrections, 13 runs: 2 to 4 s each on 4 vCPUs (AMD EPYC), summing to 36 s.", "Our DFT code, r²SCAN single point, 4 runs (1 k-point): from 14 s (52 atoms) to 27 s (53 atoms, spin-polarised) on 4 vCPUs (Intel Xeon), summing to 74 s.", "Its runs, timed or not, include those on the perfect crystal, and any on an element, but not those behind its hull of competing phases."]}}